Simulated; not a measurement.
{"material": "amorphous SiO₂/largely crystalline HfO₂ with an oxide layer of 75% Y and 25% B", "family": "dipole layers between amorphous silica and largely crystalline hafnia", "design": {"dopant": "Y", "codopant": "B", "share": 25}, "added_cations_1e14_per_cm2": {"B": 1.81, "Y": 5.44}, "method": "Learned potentials made this structure. NEP89 quenched the two films, and PET-MAD relaxed them, and then, with every mass set to 25 u, melted the middle of the stack at 5000 K, held it at 3200 K for 4.5 ps, cooled it to 1400 K in 9 ps and then to 100 K, and relaxed it. r²SCAN at 500 eV (PAW, Γ point, dipole correction) then relaxed it for up to 12 steps, towards 0.12 eV/Å. Atoms tagged 0 stayed where the potentials put them, and those tagged 2 moved as one body. The undoped stacks' and crystalline oxides' values were calculated beforehand in the DFT code, with the same PAW files. A threshold shift is the vacuum step of a blank, which is the same stack with a layer of HfO₂, less this stack's.", "check_against_measurements": "This method missed its check: for six elements, differences between mean shifts were 0.32 V off, where 0.25 was allowed and predicting no change gives 0.44. That supports a large change's direction, and not its size. The other quantities are unchecked. No measured shift was compared for B. Measured with Y alone, in other stacks: −0.14 V for 0.1 nm of its oxide, and −0.22 V for 0.7 nm (Zheng et al., IEEE Transactions on Electron Devices, 2022).", "limits": "There is no silicon channel, gate metal or fixed charge, and the layer was put at the interface by hand. The potentials have no explicit long-range electrostatics. PET-MAD's energies favour large dipoles more than r²SCAN's do, so it probably exaggerates differences between layers. The slab's free faces can set its gap. The melt's height is fixed by an assumed volume for each oxide, which the added thickness mostly repeats.", "note": "This is one small glass. Its step scatters from glass to glass by 0.6 to 1.2 V, depending on the layer, so only the mean of many is a prediction. A state's shares are as the DFT code divides it among the atoms, and another division would give other shares.", "zero_of_the_shifts": "The blank only adds HfO₂ to HfO₂, which should shift nothing, yet its vacuum step lies 0.26 ± 0.05 V from that of the stack with no layer, for an unknown cause. So the zero of these shifts is unsure by about that much, and those from the blank were mostly more negative than the measured ones.", "threshold_shift_of_all_cells_V": {"mean": -0.289, "standard_error": 0.069, "cells": 127, "mean_from_the_stack_with_no_layer": -0.021}, "r2SCAN": {"vacuum_step_hafnia_less_silica_eV": -0.94, "slab_gap_eV": 3.941, "highest_filled_state_shares": {"O": 0.94, "Si": 0.01, "Hf": 0.01, "B": 0.02, "Y": 0.02}, "lowest_empty_state_shares": {"O": 0.4, "Si": 0.0, "Hf": 0.6, "B": 0.0, "Y": 0.0}, "threshold_shift_V": -0.74, "largest_force_left_eV_per_angstrom": 0.113, "dopants": {"B": {"effective_coordination_number": 2.94, "oxygen_bond_angstrom": 1.378, "share_of_its_oxygens_on_Si": 0.0, "share_of_its_oxygens_on_Hf": 0.5}, "Y": {"effective_coordination_number": 4.93, "oxygen_bond_angstrom": 2.253, "share_of_its_oxygens_on_Si": 0.52, "share_of_its_oxygens_on_Hf": 0.44}}, "Si_O_Si_bridges": 42, "oxygens_on_one_Si": 12, "O_O_bonds": 0}, "structure_from_the_learned_potentials": {"cell_angstrom": [10.5, 10.5, 29.0], "elements": "O O Si O O Si O Si Si O O O Si O O O O O O O O O O Si O O O O O Si Si O Si Si O O O O Si O O O O Si Si O Si Si Si O O Si Si O Si O O O Si O O O Si O Si O O Si O O O Si O O Hf O O O Hf O Hf O O O O O O Hf O O Hf O O O O O Hf O Hf O Hf O Hf O Hf Hf O Hf Hf Hf O Hf O O Hf O O Hf O Hf O Hf O O O O O O O O Hf Hf O Hf O O O O Hf O Hf O O O O B Y O Y O O O Y O O O B Y O Y Y O O O", "tags": "10111001000001111011110001100110010111100010001010000010110100100001101012122121121112211211112112221122221222212121212211221221111211122221121211111111111111111111", "positions_angstrom": [[6.693, 6.837, 11.241], [4.267, 9.809, 8.942], [2.424, 2.608, 10.555], [8.158, 3.147, 14.267], [3.564, 6.746, 11.071], [1.011, 0.326, 6.894], [6.202, 9.382, 7.021], [6.639, 0.23, 12.251], [4.406, 6.244, 7.363], [1.91, 1.123, 5.793], [3.037, 5.492, 7.754], [6.726, 3.792, 5.334], [10.164, 8.204, 6.782], [1.124, 6.687, 10.206], [7.031, 0.428, 13.784], [1.086, 2.368, 11.413], [8.857, 3.399, 11.719], [7.624, 4.59, 7.752], [2.261, 9.048, 10.512], [4.963, 0.535, 12.219], [3.743, 2.992, 11.526], [2.851, 1.143, 10.061], [8.337, 10.475, 8.012], [10.288, 6.881, 9.323], [7.386, 8.302, 9.06], [2.116, 3.827, 9.54], [7.26, 9.372, 11.521], [5.408, 3.419, 7.615], [9.9, 5.67, 8.317], [1.03, 1.437, 12.758], [4.092, 1.814, 12.696], [10.489, 1.35, 7.6], [3.357, 1.663, 6.32], [2.163, 7.534, 11.185], [8.288, 2.269, 6.68], [8.535, 6.14, 15.254], [1.791, 7.647, 12.763], [3.04, 5.845, 17.96], [7.636, 7.977, 10.638], [9.252, 4.658, 5.83], [2.946, 2.609, 7.601], [0.332, 9.541, 6.169], [2.615, 1.449, 13.295], [2.288, 4.052, 7.929], [7.985, 3.82, 6.362], [8.599, 2.178, 9.316], [7.859, 2.717, 10.645], [4.647, 9.438, 7.401], [2.774, 10.146, 9.473], [0.233, 6.815, 6.147], [1.908, 10.267, 8.119], [6.268, 4.406, 8.605], [8.918, 1.454, 7.918], [4.84, 5.424, 5.997], [4.536, 4.101, 14.65], [10.433, 8.205, 8.396], [0.419, 10.498, 12.685], [6.634, 3.854, 10.112], [7.622, 9.087, 7.675], [9.159, 7.32, 10.488], [4.16, 0.255, 6.548], [5.475, 5.844, 8.572], [9.38, 3.47, 13.298], [4.175, 7.852, 7.154], [10.364, 5.351, 6.785], [8.543, 8.26, 6.622], [1.026, 4.237, 6.928], [10.028, 5.584, 15.076], [3.61, 0.56, 16.105], [4.233, 2.712, 5.404], [7.092, 1.5, 11.311], [5.255, 3.833, 6.019], [2.531, 9.053, 15.104], [6.574, 0.686, 23.606], [6.836, 2.403, 19.469], [6.577, 4.186, 23.616], [1.323, 0.684, 23.607], [10.466, 9.468, 18.123], [2.619, 9.427, 23.238], [8.237, 2.592, 17.842], [6.913, 5.894, 19.588], [9.344, 2.434, 21.847], [5.496, 0.662, 19.988], [10.316, 4.319, 16.155], [2.719, 7.66, 19.742], [9.016, 7.686, 23.659], [6.622, 5.933, 21.654], [4.202, 4.164, 18.343], [5.47, 4.104, 19.973], [6.619, 9.436, 21.649], [1.674, 5.94, 19.544], [0.3, 2.41, 17.906], [5.454, 7.681, 19.911], [5.589, 5.816, 18.083], [6.623, 2.443, 21.652], [9.164, 8.881, 15.445], [9.501, 4.251, 18.206], [1.371, 5.93, 21.654], [2.621, 2.43, 23.24], [6.575, 7.687, 23.608], [6.725, 9.396, 19.49], [8.197, 5.916, 17.897], [7.87, 9.433, 23.233], [4.091, 9.429, 21.847], [10.457, 0.684, 22.133], [7.872, 2.432, 23.237], [5.389, 9.489, 18.004], [7.871, 5.933, 23.24], [2.62, 5.928, 23.242], [10.456, 7.683, 22.134], [3.764, 7.68, 23.664], [4.102, 0.609, 18.092], [3.769, 4.179, 23.666], [7.982, 0.579, 19.48], [5.205, 7.681, 22.137], [8.014, 7.698, 19.784], [4.093, 5.931, 21.854], [9.485, 0.845, 18.201], [1.323, 7.68, 23.61], [10.46, 4.184, 22.137], [0.215, 6.032, 18.148], [1.553, 9.414, 19.502], [9.016, 0.681, 23.658], [9.342, 9.434, 21.841], [8.009, 4.174, 19.747], [3.764, 0.675, 23.66], [1.374, 2.44, 21.653], [2.726, 0.711, 19.602], [0.222, 4.124, 19.906], [0.212, 0.781, 19.968], [4.162, 7.686, 18.14], [5.21, 4.183, 22.141], [2.8, 4.157, 19.836], [1.621, 2.451, 19.539], [5.449, 2.317, 17.969], [4.096, 2.433, 21.853], [1.369, 9.431, 21.65], [9.019, 4.181, 23.66], [5.205, 0.681, 22.134], [0.215, 7.724, 20.024], [9.455, 7.634, 18.379], [1.326, 4.183, 23.615], [4.599, 7.266, 16.146], [9.344, 5.933, 21.85], [5.67, 4.101, 15.816], [2.516, 10.328, 15.643], [5.132, 5.526, 11.494], [3.014, 4.185, 15.188], [1.484, 2.687, 15.91], [7.924, 8.814, 17.491], [4.715, 5.421, 13.688], [0.135, 2.422, 13.742], [6.607, 6.138, 16.106], [10.08, 4.899, 13.568], [0.724, 6.701, 15.142], [2.875, 9.313, 17.951], [8.464, 9.5, 16.371], [2.908, 6.86, 14.733], [1.272, 0.463, 15.617], [6.973, 1.887, 15.376], [0.454, 9.0, 14.233], [4.907, 2.672, 13.849], [8.379, 0.396, 16.471], [2.874, 2.634, 17.796]]}, "structure_after_r2SCAN": {"cell_angstrom": [10.5, 10.5, 29.0], "elements": "O O Si O O Si O Si Si O O O Si O O O O O O O O O O Si O O O O O Si Si O Si Si O O O O Si O O O O Si Si O Si Si Si O O Si Si O Si O O O Si O O O Si O Si O O Si O O O Si O O Hf O O O Hf O Hf O O O O O O Hf O O Hf O O O O O Hf O Hf O Hf O Hf O Hf Hf O Hf Hf Hf O Hf O O Hf O O Hf O Hf O Hf O O O O O O O O Hf Hf O Hf O O O O Hf O Hf O O O O B Y O Y O O O Y O O O B Y O Y Y O O O", "tags": "10111001000001111011110001100110010111100010001010000010110100100001101012122121121112211211112112221122221222212121212211221221111211122221121211111111111111111111", "positions_angstrom": [[6.758, 6.743, 11.201], [4.267, 9.809, 8.942], [2.366, 2.589, 10.526], [8.012, 3.127, 14.245], [3.616, 6.665, 10.956], [1.011, 0.326, 6.894], [6.202, 9.382, 7.021], [6.485, 0.152, 12.152], [4.406, 6.244, 7.363], [1.91, 1.123, 5.793], [3.037, 5.492, 7.754], [6.726, 3.792, 5.334], [10.164, 8.204, 6.782], [1.162, 6.6, 10.093], [6.899, 0.402, 13.655], [0.98, 2.386, 11.313], [8.67, 3.23, 11.699], [7.624, 4.59, 7.752], [2.287, 8.96, 10.443], [4.796, 0.415, 12.144], [3.676, 2.934, 11.504], [2.78, 1.1, 10.085], [8.337, 10.475, 8.012], [10.288, 6.881, 9.323], [7.386, 8.302, 9.06], [2.117, 3.826, 9.527], [7.165, 9.3, 11.481], [5.408, 3.419, 7.615], [9.9, 5.67, 8.317], [0.884, 1.338, 12.561], [3.969, 1.714, 12.641], [10.489, 1.35, 7.6], [3.357, 1.663, 6.32], [2.208, 7.43, 11.047], [8.288, 2.269, 6.68], [8.518, 5.994, 14.963], [1.746, 7.47, 12.586], [2.991, 5.662, 17.479], [7.638, 7.943, 10.624], [9.252, 4.658, 5.83], [2.946, 2.609, 7.601], [0.332, 9.541, 6.169], [2.448, 1.419, 13.206], [2.288, 4.052, 7.929], [7.985, 3.82, 6.362], [8.599, 2.178, 9.316], [7.722, 2.601, 10.591], [4.647, 9.438, 7.401], [2.769, 10.118, 9.465], [0.233, 6.815, 6.147], [1.908, 10.267, 8.119], [6.268, 4.406, 8.605], [8.918, 1.454, 7.918], [4.84, 5.424, 5.997], [4.425, 4.003, 14.475], [10.433, 8.205, 8.396], [0.394, 10.374, 12.325], [6.567, 3.801, 10.088], [7.622, 9.087, 7.675], [9.19, 7.339, 10.493], [4.16, 0.255, 6.548], [5.475, 5.844, 8.572], [9.227, 3.324, 13.238], [4.175, 7.852, 7.154], [10.364, 5.351, 6.785], [8.543, 8.26, 6.622], [1.026, 4.237, 6.928], [10.002, 5.433, 14.799], [3.415, 0.417, 15.716], [4.233, 2.712, 5.404], [6.872, 1.374, 11.114], [5.255, 3.833, 6.019], [2.4, 8.881, 14.785], [6.522, 0.445, 23.141], [6.812, 2.118, 19.003], [6.525, 3.944, 23.151], [1.27, 0.442, 23.141], [10.375, 9.176, 17.62], [2.566, 9.185, 22.772], [8.232, 2.32, 17.36], [6.904, 5.627, 19.156], [9.292, 2.192, 21.382], [5.452, 0.443, 19.544], [10.319, 4.123, 15.803], [2.665, 7.436, 19.318], [8.963, 7.444, 23.193], [6.57, 5.691, 21.189], [4.202, 4.036, 17.799], [5.446, 3.836, 19.422], [6.566, 9.194, 21.184], [1.637, 5.716, 19.098], [0.308, 2.175, 17.483], [5.396, 7.509, 19.524], [5.548, 5.778, 17.717], [6.571, 2.201, 21.187], [8.886, 8.768, 14.693], [9.481, 3.987, 17.786], [1.318, 5.688, 21.189], [2.568, 2.188, 22.775], [6.522, 7.446, 23.142], [6.668, 9.161, 19.072], [8.159, 5.608, 17.496], [7.818, 9.191, 22.768], [4.038, 9.187, 21.382], [10.404, 0.442, 21.668], [7.819, 2.19, 22.772], [5.357, 9.272, 17.569], [7.819, 5.691, 22.774], [2.567, 5.686, 22.777], [10.404, 7.441, 21.668], [3.712, 7.438, 23.199], [4.054, 0.387, 17.653], [3.716, 3.937, 23.201], [7.959, 0.299, 18.993], [5.153, 7.439, 21.671], [7.958, 7.474, 19.298], [4.041, 5.689, 21.388], [9.498, 0.576, 17.726], [1.27, 7.438, 23.144], [10.407, 3.942, 21.672], [0.163, 5.785, 17.733], [1.471, 9.183, 19.048], [8.963, 0.439, 23.192], [9.29, 9.192, 21.376], [7.979, 3.877, 19.31], [3.711, 0.433, 23.195], [1.321, 2.198, 21.188], [2.682, 0.503, 19.159], [0.194, 3.881, 19.474], [0.171, 0.497, 19.493], [4.126, 7.5, 17.768], [5.158, 3.941, 21.675], [2.772, 3.976, 19.364], [1.639, 2.261, 19.097], [5.56, 1.9, 17.395], [4.043, 2.191, 21.388], [1.317, 9.189, 21.185], [8.966, 3.94, 23.195], [5.152, 0.439, 21.669], [0.153, 7.5, 19.557], [9.387, 7.354, 17.893], [1.274, 3.941, 23.15], [4.539, 7.173, 15.776], [9.291, 5.691, 21.385], [5.318, 4.049, 15.828], [2.337, 10.134, 15.323], [5.186, 5.455, 11.41], [2.847, 4.148, 14.762], [1.479, 2.46, 15.524], [7.806, 8.301, 16.8], [4.874, 5.283, 13.566], [-0.083, 2.183, 13.601], [6.564, 6.141, 15.729], [10.048, 4.716, 13.314], [0.628, 6.6, 14.924], [2.812, 9.108, 17.532], [8.301, 9.18, 15.799], [2.807, 6.717, 14.496], [1.071, 0.232, 15.329], [6.911, 1.719, 15.359], [0.345, 8.833, 13.859], [4.808, 2.535, 13.792], [8.263, 0.038, 16.157], [2.929, 2.45, 17.367]]}, "run_times": ["melt and quench of 2 cells with the learned potential PET-MAD, 64 runs (164 atoms): 1,966 to 5,581 s each on 4 vCPUs (AMD EPYC, Intel Xeon).", "r²SCAN relaxation, 127 runs (164 atoms): 121 to 955 s each on 16 vCPUs (AMD EPYC, Intel Xeon).", "HSE06 single point, 4 runs (164 atoms): 541 to 671 s each on 16 vCPUs (AMD EPYC)."]}